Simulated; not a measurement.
{"series": "MoH2(EtCp)2* + O* → MoH2(cyclo[C(CHCH3)CHCHCHCH])(EtCp)* + OH* (EtCp is ethylcyclopentadienyl, C7H9) on Mo(110)", "what_changes": "the layer that covers the face", "about": "These values are gathered from the members' own records, and the series may have further members that aren't given here. A pair of members is compared in the methods that have both. The methods disagree on it if two put it in opposite orders, each by more than any stated margin, and it's otherwise too close to tell if one is within that margin. Signs are counted likewise. A percentage is null where the mean size is within the margin. Agreement between methods doesn't show that they're right.", "quantities": [{"quantity": "the top above the reactants, in eV", "methods_and_checks": ["Plane-wave PAW DFT. rev-vdW-DF2 made the structures and vibrations, from starts that learned potentials proposed, and r²SCAN+rVV10, optB88-vdW and RPBE are single points on those structures. optB88-vdW is close kin to rev-vdW-DF2, so their agreement shows little. RPBE has no dispersion, so it binds large fragments too weakly, to the slab and to each other. A star marks what is adsorbed. Energies are electronic, with no zero-point energy unless they say so. PET-MAD ran with D3 dispersion. A covered cell keeps its whole layer, and no barrier to getting through that is counted. Against 15 barriers of small molecules on Ru, Rh, Ir and NiAl, derived from measurements (three are those of functionals that match molecular beams, one of them RPBE), the mean absolute error was 0.41 eV (46% of the mean size) in rev-vdW-DF2, 0.50 (55%) in r²SCAN+rVV10, 0.35 (39%) in optB88-vdW and 0.16 (18%) in RPBE. On average rev-vdW-DF2 put the 7 from the gas 0.56 eV (77%) too low, the 5 splittings on the surface 0.29 eV (31%) too low and the 3 recombinations 0.28 eV (22%) too high. In rev-vdW-DF2, 29 differences between them of over 0.2 eV (0.87 on average) were 58% off, and 86% had the right sign. So rev-vdW-DF2 missed our pass mark (0.2 eV and 25%, with differences under 50% off and 85% right in sign). RPBE met it. Trends between faces are barely tested. No measured case had a halogen, a precursor or a large ligand, or was on Mo or a silicide. That check is of clean faces. Among spectators only two values were checked, water's binding among O on Ru and CO's barrier to burning among O on Rh (with 0.44 of a layer, against the measured 0.5), and the mean absolute error was 0.18 eV (20% of the mean size) in rev-vdW-DF2, 0.33 (37%) in r²SCAN+rVV10, 0.18 (21%) in optB88-vdW and 0.27 (30%) in RPBE. These are too few for a pass."], "members": [{"member": "none", "rev-vdW-DF2": 1.36, "r²SCAN+rVV10": 1.4, "optB88-vdW": 1.42, "RPBE": 1.69}, {"member": "O*, 16 in the cell, or 9.1 a nm²", "note": "Its own record lists doubts.", "rev-vdW-DF2": 1.26, "r²SCAN+rVV10": 1.28, "optB88-vdW": 1.28, "RPBE": 1.66}], "agreement": {"margin": 0.05, "all methods but RPBE": {"on_each_member's_sign": {"agree": 2, "disagree": 0}, "on_each_pair's_order": {"agree": 1, "disagree": 0}}, "all methods": {"on_each_member's_sign": {"agree": 2, "disagree": 0}, "on_each_pair's_order": {"agree": 0, "disagree": 0, "too_close_to_tell": 1}}, "r²SCAN+rVV10 against rev-vdW-DF2": {"on_each_member's_sign": {"agree": 2, "disagree": 0}, "on_each_pair's_order": {"agree": 1, "disagree": 0}, "mean_difference": 0.03, "mean_absolute_difference_as_percent_of_the_mean_size": 2.3, "mean_absolute_difference_in_changes_between_members_as_percent_of_their_mean_size": 20.0}, "optB88-vdW against rev-vdW-DF2": {"on_each_member's_sign": {"agree": 2, "disagree": 0}, "on_each_pair's_order": {"agree": 1, "disagree": 0}, "mean_difference": 0.04, "mean_absolute_difference_as_percent_of_the_mean_size": 3.1, "mean_absolute_difference_in_changes_between_members_as_percent_of_their_mean_size": 40.0}, "RPBE against rev-vdW-DF2": {"on_each_member's_sign": {"agree": 2, "disagree": 0}, "on_each_pair's_order": {"agree": 0, "disagree": 0, "too_close_to_tell": 1}, "mean_difference": 0.365, "mean_absolute_difference_as_percent_of_the_mean_size": 27.9, "mean_absolute_difference_in_changes_between_members_as_percent_of_their_mean_size": 70.0}}}]}